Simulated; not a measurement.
{"formula": "Ta4Mn2Si5", "space_group": "Ibam", "property": "relaxed structure and formation energy", "method": {"name": "r²SCAN", "program": "dft", "known_error": "On magnetic metals in our tests, it missed measured formation enthalpies by 0.08 eV per atom and volumes by 2% on average. Its competing phases and elements may have used any of our builds. Put on one zero, their energies agreed within 0.13 meV per atom in nine of ten, but about one magnetic run in fifty ended in another state."}, "notes": ["A learned potential took the relaxation's first steps, and DFT finished it. No distortion of lower symmetry was looked for, except any that an order of spins or orbitals brings, so the crystal may be unstable against one.", "The values with spin–orbit coupling rest on a further run, with no atom moved and the spins started along c. All the others leave it out.", "The hull is built from a list of measured and predicted phases of these elements, in the same method. Most of those were relaxed by a learned potential and then loosely by DFT, which in a few left the potential's cell as it was.", "In our tests the cohesive energies of 22 transition metals missed by 0.4 eV per atom on average, and a compound carries its elements' errors in proportion.", "The states at the Fermi level are averaged over about 0.1 eV.", "A label such as Ta1 counts that element's sites, in the structure's order.", "The formation energy is relative to bcc Ta, antiferromagnetic δ-Mn (lower in r²SCAN than its usual form) and diamond Si.", "Our list of phases has no other structure of this formula, so none was compared.", "r²SCAN can give a metal moments that are too large, or that the real one lacks, and can choose the wrong order."], "values": {"formation_energy_eV_per_atom": -0.504, "energy_above_hull_meV_per_atom": 44, "cohesive_energy_eV_per_atom": 6.11, "band_gap_eV": 0.0, "states_at_fermi_level_per_eV_per_atom": 0.38, "unenhanced_sommerfeld_coefficient_mJ_per_K2_per_mol_of_atoms": 0.9, "density_g_per_cm3": 10.3, "volume_Å3_per_atom": 14.28, "magnetic_order": "antiferromagnetic", "kind_of_order_is_decided_in_this_method": true, "net_moment_μB_per_formula_unit": 0.0, "formation_energy_with_spin_orbit_eV_per_atom": -0.506, "band_gap_with_spin_orbit_eV": 0.0, "states_at_fermi_level_with_spin_orbit_per_eV_per_atom": 0.38, "dimensions_of_bonding": 3, "is_polar": false, "nearest_neighbours_Å": {"Mn–Si": 2.43, "Si–Si": 2.48, "Ta–Si": 2.51}, "neighbours": {"Ta1": "7 Si at 2.68 to 2.86 Å, 5 Ta (2 at 3.00, 2 at 3.04 and 1 at 3.16 Å) and 2 Mn at 3.04 Å", "Ta2": "7 Si at 2.51 to 2.79 Å, 5 Ta (2 at 3.00, 1 at 3.16 and 2 at 3.21 Å) and 2 Mn at 3.11 Å", "Mn": "6 Si (2 at 2.43, 2 at 2.47 and 2 at 2.66 Å), 2 Mn at 2.48 Å and 4 Ta (2 at 3.04 and 2 at 3.11 Å)", "Si1": "2 Si at 2.48 Å and 8 Ta (4 at 2.58 and 4 at 2.74 Å)", "Si2": "2 Mn at 2.43 Å, 5 Ta at 2.51 to 2.79 Å and 3 Si (1 at 2.61 and 2 at 2.79 Å)", "Si3": "4 Mn (2 at 2.47 and 2 at 2.66 Å), 5 Ta at 2.52 to 2.86 Å and 2 Si at 2.77 Å"}, "lowest_mixture_of_other_formulas": [{"formula": "TaMnSi", "space_group": "Pnma", "share_of_atoms": 0.545, "formation_energy_eV_per_atom": -0.581, "structure_is_by_analogy": true}, {"formula": "TaSi2", "space_group": "P6_422", "share_of_atoms": 0.351, "formation_energy_eV_per_atom": -0.46, "structure_is_from": "the Materials Project"}, {"formula": "Ta5Si3", "space_group": "I4/mcm", "share_of_atoms": 0.104, "formation_energy_eV_per_atom": -0.669, "structure_is_from": "the Materials Project"}], "energy_above_that_mixture_meV_per_atom": 44}, "structure": {"cell": {"a": 7.887, "b": 16.078, "c": 4.955}, "sites": [["Ta", "8j", 0.1113, 0.1415, 0], ["Ta", "8j", 0.2443, 0.4366, 0], ["Mn", "8g", 0, 0.3055, 0.25], ["Si", "4a", 0, 0, 0.25], ["Si", "8j", 0.0816, 0.5707, 0], ["Si", "8j", 0.2051, 0.7818, 0]], "relaxed_in": "r²SCAN", "before_relaxation": {"source": "a calculated one from the Alexandria database", "space_group": "Ibam", "cell": {"a": 7.898, "b": 16.067, "c": 4.974}, "sites": [["Ta", "8j", 0.1092, 0.1421, 0], ["Ta", "8j", 0.2444, 0.4364, 0], ["Mn", "8g", 0, 0.3051, 0.25], ["Si", "4a", 0, 0, 0.25], ["Si", "8j", 0.0814, 0.5722, 0], ["Si", "8j", 0.2065, 0.7803, 0]]}}, "run_times": {"relaxation_and_ground_state": ["The learned potential PET-OMat, first guess at the structure, which DFT may not use (22 atoms): 7 s on 4 vCPUs (Intel Xeon).", "r²SCAN single point, 2 runs (22 atoms): 22 s (135 k-points, light settings) and 26 s (45 k-points, spin-polarised) on 4 vCPUs (Intel Xeon).", "r²SCAN single point, 29 runs (spin-polarised): from 10 s (22 atoms, 160 k-points, light settings) to 2.5 min (44 atoms, 120 k-points, light settings) on 16 vCPUs, summing to 25 min.", "r²SCAN relaxation, 3 runs (22 atoms, 135 k-points, spin-polarised): from 19 s to 59 s (both of those: 6 steps) on 16 vCPUs, summing to 1.8 min.", "r²SCAN single point with band energies (22 atoms, 320 k-points, bands at 136 k-points, spin-polarised): 2.5 min on 16 vCPUs (Intel Xeon).", "r²SCAN single point with density of states (22 atoms, 72 k-points, 576-point k-mesh for the density of states, spin-polarised): 71 s on 16 vCPUs (Intel Xeon).", "r²SCAN+SOC single point with density of states (22 atoms, 72 k-points, 576-point k-mesh for the density of states): 2.8 min on 16 vCPUs (Intel Xeon).", "Together these used 9.0 vCPU-hours."]}}